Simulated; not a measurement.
{"formula": "Cu3Zn", "space_group": "Pm-3m", "property": "orbital make-up of the electronic states", "method": {"name": "r²SCAN, with Löwdin's projections of the states", "program": "our DFT code", "known_error": "In our tests on 61 crystals, our DFT code and VASP agreed within 0.05 eV on a centre and 1 point on a share nine times in ten, but another choice of orbitals often changes a share by 10 to 60% of itself, and typically moves a centre by 0.1 eV, or by 0.3 for an early metal's d and 0.7 for a metal's p."}, "notes": ["Our DFT code projects the states on free atoms' orbitals, made orthogonal by Löwdin's method, and our own script averages over energy, so counts and shares are approximate.", "A shell's centre is the mean energy of the middle 80% of its filled states, over all its element's atoms, and its marks are the means around their 10% and 90% points. Its count includes its share of the bonds, so a formally empty shell has one too.", "In our tests against measurement (in arXiv:1505.05245 and arXiv:2007.11150), r²SCAN put the d states of Zn and Cd 1.6 to 3.2 eV too high.", "Energies are from the Fermi level, and states are counted down to −12 eV, or −17 for Zn 3d. A shell may have gaps between its marks, so its centre is a mean and needn't be a level. Weight in a distant band can pull a mark far out, and the centre too.", "Densities of states are of both spins, and are converged to about 5%, except beside narrow peaks and in dips. Those at the Fermi level are averaged over about 0.1 eV, so beside a steep edge they take in its tail."], "caution": "Some of these results are doubtful; see the notes after them.", "structure": {"cell": {"a": 3.625}, "sites": [["Cu", "3c", 0, 0.5, 0.5], ["Zn", "1a", 0, 0, 0]], "relaxed_in": "r²SCAN", "starting_structure": "a calculated one from the Alexandria database"}, "values": {"filled_shells": {"Cu 3d": {"electrons_per_atom": 9.8, "centre_eV": -3.25, "lower_mark_eV": -4.6, "upper_mark_eV": -2.2}, "Zn 3d": {"electrons_per_atom": 10.0, "centre_eV": -7.75, "lower_mark_eV": -8.0, "upper_mark_eV": -7.0}}, "states_at_the_fermi_level_per_eV_per_atom": 0.28, "mean_states_per_eV_per_atom_in_ranges_from_the_fermi_level": {"−1.5 to 0 eV": 0.27, "−0.3 to 0 eV": 0.29, "0 to 0.3 eV": 0.28, "0 to 1.5 eV": 0.25}, "shares_at_the_fermi_level_percent": {"Cu 3d": 25, "Zn 3d": 1, "the rest": 74}, "states_at_the_fermi_level_per_eV_per_atom_of_its_element": {"Cu 3d": 0.094, "Zn 3d": 0.006}}, "ground_state": {"method": "r²SCAN", "program": "our DFT code", "energy_above_hull_meV_per_atom": 0, "magnetic_order": "none"}, "notes_on_the_results": {"notes": ["Within 1.5 eV of the Fermi level the density of states, per eV and atom and averaged over about 0.1 eV, is highest (0.33) at −0.65 eV. Within 1.5 eV of the Fermi level it is lowest (0.19) at −1.05 eV.", "The rest of the states lies in shells that aren't named, such as most elements' outer s, or in no orbital, as between the atoms. At the Fermi level it is so large that the named shells are a poor description. Most metals' empty p shells aren't projected on, so their neighbours' counts and shares take in part of that weight."]}, "run_times": {"this_property": ["Our DFT code, r²SCAN single point with density of states (4 atoms, 10×10×10 k-mesh, 18×18×18 k-mesh for the density of states): 11 s on 4 vCPUs (AMD EPYC)."]}}